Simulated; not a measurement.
{"formula": "KNaMgH4", "space_group": "Cmcm", "property": "spin–orbit splittings at the band edges", "method": {"name": "r²SCAN with spin–orbit coupling", "program": "dft", "known_error": "In our tests on 11 semiconductors with no atom heavier than tellurium, r²SCAN's split-off energies were typically 5% under the measured ones (in Carrier and Wei, arXiv:cond-mat/0403409), while its gaps are usually too narrow, and its spin splittings have had only one test against measurement (Sakano et al., arXiv:1205.3005)."}, "notes": ["The bands, and so the gap, were made self-consistent with spin–orbit coupling, with no atom moved.", "The crystal has an inversion, which with time reversal keeps every level twofold, so no band's spins are split.", "Coordinates of k are in the reciprocal axes of the conventional cell.", "The remaining notes are on the crystal's structure and ground state.", "The gap in r²SCAN is typically 20 to 30% too narrow, by our tests."], "values": {"r²SCAN_gap_without_the_coupling_eV": 4.01, "r²SCAN_gap_with_the_coupling_eV": 4.01, "valence_top_at": "near k = (0.35, 0.99, 0.36)", "conduction_bottom_at": "near k = (0, 0, 0.38)", "valence_spin_splitting_meV": 0, "valence_spin_splitting_coefficient_α_eV_Å": 0, "conduction_spin_splitting_meV": 0, "conduction_spin_splitting_coefficient_α_eV_Å": 0}, "structure": {"cell": {"a": 5.505, "b": 12.871, "c": 5.51}, "sites": [["K", "4c", 0, 0.1004, 0.25], ["Na", "4c", 0, 0.3911, 0.25], ["Mg", "4c", 0, 0.749, 0.25], ["H", "4c", 0, 0.5894, 0.25], ["H", "4c", 0, 0.9001, 0.25], ["H", "8d", 0.25, 0.25, 0]], "relaxed_in": "r²SCAN", "starting_structure": "a calculated one from the Alexandria database"}, "ground_state": {"method": "r²SCAN", "program": "dft", "energy_above_hull_meV_per_atom": 37, "magnetic_order": "none"}, "notes_on_the_results": {"notes": ["Without the coupling, neither edge is a threefold level that lies clear of the other bands, so no split-off energy is given."]}, "run_times": {"this_property": ["r²SCAN+SOC single point with band energies (14 atoms, 48 k-points, with a search for the band edges over many further k-points): 8 s on 16 vCPUs (Intel Xeon)."]}}